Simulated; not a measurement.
{"formula": "AsP5", "space_group": "Cm", "property": "point defect", "of": {"defect": "O on P's site", "site": ["P", "2a", 0.2589, 0, 0.1387]}, "method": {"name": "r²SCAN+rVV10 supercell at one k-point, searched from several starting structures in PBEsol, corrected for its size, and set against HSE06's band edges", "program": "VASP 6.6.1, with our DFT code for the band edges and the permittivity, and pydefect 0.10.1 for the correction"}, "notes": ["O₂ is taken as no richer than at 1000 K and 1 bar, and all else is at 0 K.", "Only the nearest neighbours are listed, so longer bonds may be left out."], "caution": "Some of these results are doubtful; see the notes after them.", "values": {"host_band_gap_eV": 0.77, "stable_charges": null, "transition_levels": [{"charges": "0/-1", "above_valence_band_eV": null, "below_conduction_band_eV": null}], "formation_energy_with_fermi_level_at_valence_band_top_eV": {"0": null, "-1": 2.55}, "formation_energy_with_fermi_level_in_mid_gap_eV": null, "growth_for_these_energies": {"favours_the_defect": "most", "chemical_potentials_from_elements_at_0_K_eV": {"O": -3.03, "P": 0.0}, "in_equilibrium_with": ["the phases into which the crystal would decompose, in its place", "elemental P", "solid P₂O₅ from the Materials Project"]}}, "structure": {"cell": {"a": 10.765, "b": 3.351, "c": 8.118, "beta": 121.87}, "sites": [["As", "2a", 0, 0, 0], ["P", "2a", 0.0369, 0, 0.4886], ["P", "2a", 0.2589, 0, 0.1387], ["P", "2a", 0.4263, 0, 0.7675], ["P", "2a", 0.6025, 0, 0.701], ["P", "2a", 0.7919, 0, 0.3449]], "relaxed_in": "r²SCAN+rVV10", "starting_structure": "a calculated one from the Alexandria database"}, "ground_state": {"method": "r²SCAN+rVV10", "program": "our DFT code", "energy_above_hull_meV_per_atom": 30, "magnetic_order": "none"}, "notes_on_the_results": {"notes": ["Charges from +1 to −1 were calculated, in a supercell of 48 atoms whose images lie 10.5 Å apart. There, at one mean-value k-point, away from Γ, VASP relaxed ten defect structures with PBEsol, and then, with r²SCAN+rVV10, the best at each charge that the defect held. A relaxation stops, often at its first step in the second functional, once it is predicted to gain under 4 meV more in the first or 8 meV in the second, and that gain is counted. One that runs out of steps may have up to 50 meV left. The size correction (after Kumagai and Oba) uses a static permittivity of 8.3 to 12.9 by axis, from our DFT code's perturbation theory with r²SCAN. That functional gives this crystal a direct gap of only 0.41 eV, so the permittivity is a rough one, from a coarse k-mesh that avoids the points of high symmetry. Of three sites it is on the one that is lowest at a charge of +1, by 0.09 and 0.75 eV in PBEsol. Its other charges were started only there, and on another site its levels may differ. Of the five sites that P has, only three were calculated.", "Aligned by the mean electrostatic potential, HSE06's valence-band top lies 0.20 eV below r²SCAN+rVV10's, and its conduction-band bottom 0.16 eV above r²SCAN+rVV10's, whose gap is 0.42 eV with the supercell's settings. Unless it is said below, a deep level stays put while those edges move, so its depth changes by that edge's shift.", "At a charge of −1, it has 1 P at 1.65 Å and 1 As at 1.94 Å, where P had 2 P at 2.26 Å and 1 As at 2.39 Å (of which 1 P is now 3.11 Å away), and lies 0.7 Å off the site.", "These energies put the crystal 30 meV per atom above its competing phases of other formulas, so it is taken as level with them, which narrows the chemical potentials' range or fixes them.", "By a count of its electrons it could be a donor, but no run at a positive charge gave a state that is counted. r²SCAN's valence band lies above HSE06's, and may cover a donor level. So any level near that band may be wrong, and a positive charge may be stable. The hole at a charge of 0 may then be deep, so that charge's energy and levels aren't settled. That charge may be the lowest in mid-gap, so the energy there isn't settled.", "These numbers aren't settled, and are only for information. The charges that came out stable are 0 and −1. With the Fermi level at the valence-band top, the formation energy came out at 2.50 eV at a charge of 0. Counted from the valence-band top, the runs put the level (0/−1) at 0.05 eV. In mid-gap the formation energy came out at 2.16 eV.", "The remaining notes are on the crystal's structure and ground state.", "In r²SCAN+rVV10, a gap as narrow as this crystal's is often half the real one, or less."], "on_the_method": {"known_error": "Twenty donors' levels were 0.15 eV from measured ones on average, but the seven deeper than 0.1 eV were 0.4 off and the worst 1.4; formation energies were 0.5 eV off for Schottky and Frenkel pairs, nearly all in halides, and a like calculation of neutral oxygen vacancies was 0.8 eV off."}}, "run_times": {"this_property": ["Our DFT code, r²SCAN single point, 2 runs (6 atoms): 6 s (81 k-points) and 12 s (300 k-points) on 4 vCPUs (AMD EPYC).", "Our DFT code, r²SCAN single point with band energies (6 atoms, 200 k-points, bands at 285 k-points): 12 s on 16 vCPUs (AMD EPYC).", "Our DFT code, r²SCAN single point with band energies (6 atoms, 200 k-points, bands at 16 k-points): 11 s on 4 vCPUs (AMD EPYC).", "Our DFT code, HSE06 single point with band energies (6 atoms, 135 k-points, bands at 5 k-points): 1.9 min on 16 vCPUs (Intel Xeon).", "Our DFT code, r²SCAN single point with band energies (6 atoms, 144 k-points, bands at 4 k-points): 5 s on 4 vCPUs (AMD EPYC).", "Our DFT code, r²SCAN DFPT permittivity and Born charges with their ground state (6 atoms, 81 k-points): 38 s on 16 vCPUs (AMD EPYC).", "Our DFT code, r²SCAN DFPT Γ-point phonons with their ground state (6 atoms, 81 k-points): 2.4 min on 16 vCPUs (AMD EPYC).", "pydefect, finite-size charge corrections, 9 runs: 2 to 3 s each on 4 vCPUs (AMD EPYC), summing to 24 s.", "Its runs, timed or not, include those on the perfect crystal, and any on an element, but not those behind its hull of competing phases."]}}